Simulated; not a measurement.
{"formula": "Cr3Ir7", "space_group": "C2/m", "property": "plasma frequency and Fermi velocity", "method": {"name": "r²SCAN", "program": "The DFT code and BoltzTraP2 26.3.1", "known_error": "In our tests on 28 metals, its plasma frequencies missed the measured ones by 13% in the median and were mostly too high, most of all in the magnets Fe and FeSn, at 1.7 and 2.6 times the measured."}, "notes": ["BoltzTraP2 interpolated the bands from 12562 irreducible k-points. The sums over the Fermi surface are at 300 K, without spin–orbit coupling. The plasma frequency is Drude's, unscreened. All electrons are taken to have one mean free path λ, which isn't calculated. Correlations that make electrons heavier are left out.", "These are the figures of the magnetic order that is given, and can change much with that order.", "The remaining notes are on the crystal's structure and ground state.", "r²SCAN puts the magnetic metals Cr, Fe and Co too low in energy beside many of their compounds, so one that has been made can seem unstable, most of all where that element is among its competing phases.", "r²SCAN can give a metal moments that are too large, or that the real one lacks, and can choose the wrong order."], "structure": {"cell": {"a": 13.75, "b": 3.814, "c": 5.376, "beta": 101.77}, "sites": [["Cr", "2a", 0, 0, 0], ["Cr", "4i", 0.196, 0, 0.6021], ["Ir", "2c", 0, 0, 0.5], ["Ir", "4i", 0.2015, 0, 0.1051], ["Ir", "4i", 0.3986, 0, 0.6985], ["Ir", "4i", 0.4002, 0, 0.1991]], "relaxed_in": "r²SCAN", "starting_structure": "a calculated one from the Alexandria database"}, "values": {"plasma_frequency_eV": 3.84, "rms_fermi_velocity_1e5_m_per_s": 3.46, "resistivity_times_mean_free_path_1e-16_ohm_m2": 12.9, "lowest_plasma_frequency_eV": 2.86, "highest_plasma_frequency_eV": 4.5, "resistivity_times_mean_free_path_along_best_axis_1e-16_ohm_m2": 9.84, "resistivity_times_mean_free_path_along_worst_axis_1e-16_ohm_m2": 23.3}, "ground_state": {"method": "r²SCAN", "program": "dft", "energy_above_hull_meV_per_atom": 9, "magnetic_order": "antiferromagnetic"}, "notes_on_the_results": {"notes": ["The plasma frequency is 4.50 eV at 7° from c, 3.98 along b and 2.86 at 7° from the normal to the bc plane, with a root mean square of 3.84. On their own k-mesh, these sums have 0.65 states per eV and atom at the Fermi level.", "The resistivity times λ is 9.84 × 10⁻¹⁶ Ω m² at 6° from c, 11.3 along b and 23.3 at 6° from the normal to the bc plane, with a harmonic mean of 12.9."]}, "run_times": {"this_property": ["r²SCAN single point with band energies, 77 runs (20 atoms, 336 k-points, spin-polarised): from 41 s (bands at 88 k-points) to 2.5 min (bands at 299 k-points) on 16 vCPUs, summing to 2.0 h.", "BoltzTraP2, band interpolation and Boltzmann transport, 4 runs (20 atoms, 38 bands): from 8 s (88 irreducible k-points) to 27 s (1,620 irreducible k-points) on 4 vCPUs (AMD EPYC), summing to 54 s.", "BoltzTraP2, band interpolation and Boltzmann transport, 2 runs (20 atoms, 38 bands): 53 s (4,356 irreducible k-points) and 17 min (12,562 irreducible k-points) on 32 vCPUs.", "Together these used 42 vCPU-hours."]}}